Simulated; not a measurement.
{"formula": "Hf3Co6Si2", "space_group": "Im-3m", "property": "electric field gradients and quadrupole couplings", "method": {"name": "r²SCAN", "program": "dft", "known_error": "In our tests on 74 crystals, none a known magnet or with a U, 83 quadrupole couplings lay typically 10% from the measured ones, but small ones can be far off, and in four salts with nearly degenerate d orbitals Fe's Mössbauer splittings were mostly 1.6 to 3 times too large."}, "notes": ["The gradients are for atoms at rest. Vzz is the tensor's principal value of largest size. A coupling is the size of eQVzz/h, for the isotope's tabulated quadrupole moment Q (Stone, IAEA, INDC(NDS)-0833, 2021).", "Spin–orbit coupling is left out, which can move the gradients at and beside Hf. In our tests it moved some heavy elements' by next to nothing, and Bi's in Bi₂Se₃ by over half.", "The gradients are those of the magnetic state, whose order, uneven filling of the orbitals or slight distortion can give a site a gradient or an asymmetry that the structure's symmetry forbids. Where it makes a site's atoms differ, the largest is given. An NQR line leaves out the hyperfine field of that order, which would split it.", "The remaining notes are on the crystal's structure and ground state.", "r²SCAN puts the magnetic metals Cr, Fe and Co too low in energy beside many of their compounds, so one that has been made can seem unstable, most of all where that element is among its competing phases.", "r²SCAN can give a metal moments that are too large, or that the real one lacks, and can choose the wrong order."], "caution": "Some of these results are doubtful; see the notes after them.", "values": {"sites": {"Hf": {"Vzz_1e21_V_per_m2": 3.18, "asymmetry": 0.0, "isotope": "177Hf", "quadrupole_coupling_size_MHz": 259, "highest_NQR_line_MHz": 55.4}, "Co": {"Vzz_1e21_V_per_m2": -2.27, "asymmetry": 1.0, "isotope": "59Co", "quadrupole_coupling_size_MHz": 23.1, "highest_NQR_line_MHz": 4.41}, "Si": {"Vzz_1e21_V_per_m2": 2.98, "asymmetry": 0.0}}}, "structure": {"cell": {"a": 8.364}, "sites": [["Hf", "12e", 0.2805, 0, 0], ["Co", "24h", 0, 0.3403, 0.3403], ["Si", "8c", 0.25, 0.25, 0.25]], "relaxed_in": "r²SCAN", "starting_structure": "a calculated one from the Alexandria database"}, "ground_state": {"method": "r²SCAN", "program": "dft", "energy_above_hull_meV_per_atom": 52, "magnetic_order": "ferromagnetic"}, "notes_on_the_results": {"notes": ["By Löwdin's projections, Co's d orbitals hold 7.87 electrons, and dxy + dx²−y² − (dxz + dyz)/2 − dz² is −0.07, with z along the axis of Vzz. These counts move charge from anions to cations, so they compare only between sites with like neighbours, and to about 0.03 electron. A positive imbalance makes Vzz more positive, but uneven p orbitals, which aren't counted, often outweigh it.", "At Hf and Si, a coarser mesh of k-points may change the gradient by up to a quarter, or by 0.04 × 10²¹ V/m² where it is small.", "Where the asymmetry is near 1, Vzz's sign and axis say little."]}, "run_times": {"this_property": ["r²SCAN single point with electric field gradients, 2 runs (22 atoms, spin-polarised): 54 s (7×7×7 k-mesh) and 93 s (9×9×9 k-mesh) on 16 vCPUs (Intel Xeon).", "r²SCAN single point (22 atoms, 8×8×8 k-mesh, spin-polarised): 67 s on 16 vCPUs (Intel Xeon).", "Together these used 57 vCPU-minutes."]}}